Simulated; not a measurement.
{"material": "amorphous Ho₀.₉Ca₀.₁O₁.₄₅ on GaN", "family": "amorphous insulators on GaN and silicon carbide", "design": {"channel": "GaN", "host": "Ho", "guest": "Ca", "share": 0.1, "nitrogen": 0}, "what": "one periodic stack of amorphous Ho₀.₉Ca₀.₁O₁.₄₅ and GaN(0001), with two interfaces", "formula": "Ca4Ga120Ho38H18N120O70", "method": "Quenched from the melt with the learned potential PET-MAD, and partly relaxed in r²SCAN (our DFT code) with the channel's inner planes held. The barriers use this stack's line-up, HSE06 edges for the channel, and dielectric-dependent PBE0 edges for the vibrating glass. The channel is two mirrored halves, whose backs are capped with hydrogen and face each other across a gap.", "check_against_measurements": {"summary": "Barriers for holes were compared with 18 photoemission values from three groups, mostly of simple oxides on GaN. A change of insulator within one group's values was 0.63 eV off, against 1.03 eV for predicting no change, but among the metal oxides alone it was hardly better than predicting no change. Barriers for electrons failed the same check (1.6 eV off, no better than no change), and oxynitrides, the interface's own dipole and the other properties are unchecked.", "properties": {"barrier for holes": {"bar": "missed, with an error in a change of 0.63 eV, where 0.5 was allowed and predicting no change gives 1.03", "least_change_taken_as_resolved": "0.65 eV"}}, "failed": {"barrier for electrons": "an error in a change of 1.63 eV, against a bar of 0.50 and 1.60 for predicting no change"}}, "known_limit": "Against 12 measured cases on GaN and SiC, ten of this method's conduction edges were within about 0.8 eV, as often high as low. MgO's was about 3 eV too low, and that of an oxide of Al and Ti 1.5 eV too high. So a change in the barrier for electrons between insulators was no better than predicting none. Where our DFT code holds a lanthanide's 4f shell in the core, it uses pslibrary's PAW files with an added f projector. That projector was set by agreement with VASP, so a repeat in VASP isn't wholly independent.", "caveats": ["The learned potential treated Ho as Y. DFT has Ho with its 4f shell in the core, so the edges leave out any 4f levels.", "By our own rule, a cell is partly crystallised if its cations' strongest Bragg peak is over half a perfect crystal's. Glassy ones have 0.15 to 0.4 of it, and some lie between.", "The hybrid's gaps of these glasses can miss those of real films by about 2 eV either way. Silica's is 9.9 eV against a measured 8.9 (Afanas'ev and Stesmans, 2000), and MgO's barriers on GaN are 2.3 eV for holes and 0.1 for electrons, against a measured 1.2 and 2.8 (Supardan and colleagues, 2019)."], "quench_ps": 13.8, "partly_crystallised": false, "strongest_bragg_peak_of_the_cations": 0.214, "barriers_ev": {"electrons": 1.893, "holes": 0.409}, "r2scan_gap_at_one_k_point_ev": 2.005, "largest_force_left_ev_angstrom": 0.294, "structure_from_learned_potential": {"lattice_angstrom": [[9.567, 5.524, 0.0], [-9.567, 5.524, 0.0], [0.0, 0.0, 48.385]], "sites_fractional": [["Ga", 0.0115, 0.5093, 0.5815], ["Ga", 0.173, 0.8493, 0.5817], ["Ga", 0.9941, 0.9947, 0.5814], ["Ga", 0.1678, 0.3252, 0.5825], ["Ga", 0.3326, 0.6674, 0.571], ["Ga", 0.3423, 0.1737, 0.581], ["Ga", 0.5096, 0.5176, 0.5807], ["Ga", 0.6721, 0.843, 0.5816], ["Ga", 0.5015, 0.9996, 0.582], ["Ga", 0.6674, 0.3357, 0.5731], ["Ga", 0.8413, 0.6685, 0.5813], ["Ga", 0.8406, 0.1756, 0.5801], ["N", 0.1707, 0.6787, 0.5661], ["N", 0.342, 0.0076, 0.5668], ["N", 0.168, 0.1615, 0.5678], ["N", 0.3323, 0.4977, 0.5669], ["N", 0.5025, 0.8349, 0.5663], ["N", 0.5054, 0.3469, 0.5662], ["N", 0.6781, 0.6779, 0.5672], ["N", 0.8345, 0.0071, 0.5664], ["N", 0.6667, 0.167, 0.5669], ["N", 0.8398, 0.5006, 0.5671], ["N", 0.0025, 0.8339, 0.5666], ["N", 0.0107, 0.342, 0.5673], ["Ga", 0.1647, 0.6685, 0.5255], ["Ga", 0.3342, 0.0006, 0.5268], ["Ga", 0.1662, 0.1651, 0.5272], ["Ga", 0.3326, 0.4965, 0.5257], ["Ga", 0.503, 0.836, 0.5255], ["Ga", 0.4987, 0.3345, 0.5256], ["Ga", 0.6689, 0.6687, 0.5269], ["Ga", 0.8339, 0.0007, 0.5265], ["Ga", 0.6666, 0.1648, 0.5259], ["Ga", 0.8358, 0.5021, 0.5259], ["Ga", 0.0005, 0.834, 0.5267], ["Ga", 0.0021, 0.3347, 0.527], ["N", 0.0, 0.5, 0.513], ["N", 0.1667, 0.8333, 0.513], ["N", 0.0, 0.0, 0.513], ["N", 0.1667, 0.3333, 0.513], ["N", 0.3333, 0.6667, 0.513], ["N", 0.3333, 0.1667, 0.513], ["N", 0.5, 0.5, 0.513], ["N", 0.6667, 0.8333, 0.513], ["N", 0.5, 0.0, 0.513], ["N", 0.6667, 0.3333, 0.513], ["N", 0.8333, 0.6667, 0.513], ["N", 0.8333, 0.1667, 0.513], ["Ga", 0.0, 0.5, 0.4725], ["Ga", 0.1667, 0.8333, 0.4725], ["Ga", 0.0, 0.0, 0.4725], ["Ga", 0.1667, 0.3333, 0.4725], ["Ga", 0.3333, 0.6667, 0.4725], ["Ga", 0.3333, 0.1667, 0.4725], ["Ga", 0.5, 0.5, 0.4725], ["Ga", 0.6667, 0.8333, 0.4725], ["Ga", 0.5, 0.0, 0.4725], ["Ga", 0.6667, 0.3333, 0.4725], ["Ga", 0.8333, 0.6667, 0.4725], ["Ga", 0.8333, 0.1667, 0.4725], ["N", 0.1667, 0.6667, 0.4593], ["N", 0.3333, 1.0, 0.4593], ["N", 0.1667, 0.1667, 0.4593], ["N", 0.3333, 0.5, 0.4593], ["N", 0.5, 0.8333, 0.4593], ["N", 0.5, 0.3333, 0.4593], ["N", 0.6667, 0.6667, 0.4593], ["N", 0.8333, 1.0, 0.4593], ["N", 0.6667, 0.1667, 0.4593], ["N", 0.8333, 0.5, 0.4593], ["N", 0.0, 0.8333, 0.4593], ["N", 1.0, 0.3333, 0.4593], ["Ga", 0.1667, 0.6667, 0.4189], ["Ga", 0.3333, 1.0, 0.4189], ["Ga", 0.1667, 0.1667, 0.4189], ["Ga", 0.3333, 0.5, 0.4189], ["Ga", 0.5, 0.8333, 0.4189], ["Ga", 0.5, 0.3333, 0.4189], ["Ga", 0.6667, 0.6667, 0.4189], ["Ga", 0.8333, 1.0, 0.4189], ["Ga", 0.6667, 0.1667, 0.4189], ["Ga", 0.8333, 0.5, 0.4189], ["Ga", 0.0, 0.8333, 0.4189], ["Ga", 1.0, 0.3333, 0.4189], ["N", 0.0, 0.5, 0.4056], ["N", 0.1667, 0.8333, 0.4056], ["N", 0.0, 0.0, 0.4056], ["N", 0.1667, 0.3333, 0.4056], ["N", 0.3333, 0.6667, 0.4056], ["N", 0.3333, 0.1667, 0.4056], ["N", 0.5, 0.5, 0.4056], ["N", 0.6667, 0.8333, 0.4056], ["N", 0.5, 0.0, 0.4056], ["N", 0.6667, 0.3333, 0.4056], ["N", 0.8333, 0.6667, 0.4056], ["N", 0.8333, 0.1667, 0.4056], ["Ga", 0.0, 0.5, 0.3652], ["Ga", 0.1667, 0.8333, 0.3652], ["Ga", 0.0, 0.0, 0.3652], ["Ga", 0.1667, 0.3333, 0.3652], ["Ga", 0.3333, 0.6667, 0.3652], ["Ga", 0.3333, 0.1667, 0.3652], ["Ga", 0.5, 0.5, 0.3652], ["Ga", 0.6667, 0.8333, 0.3652], ["Ga", 0.5, 0.0, 0.3652], ["Ga", 0.6667, 0.3333, 0.3652], ["Ga", 0.8333, 0.6667, 0.3652], ["Ga", 0.8333, 0.1667, 0.3652], ["N", 0.1667, 0.6667, 0.3519], ["N", 0.3333, 1.0, 0.3519], ["N", 0.1667, 0.1667, 0.3519], ["N", 0.3333, 0.5, 0.3519], ["N", 0.5, 0.8333, 0.3519], ["N", 0.5, 0.3333, 0.3519], ["N", 0.6667, 0.6667, 0.3519], ["N", 0.8333, 1.0, 0.3519], ["N", 0.6667, 0.1667, 0.3519], ["N", 0.8333, 0.5, 0.3519], ["N", 0.0, 0.8333, 0.3519], ["N", 1.0, 0.3333, 0.3519], ["H", 0.3333, 1.0, 0.3309], ["H", 0.1667, 0.1667, 0.3309], ["H", 0.3333, 0.5, 0.3309], ["H", 0.5, 0.8333, 0.3309], ["H", 0.6667, 0.6667, 0.3309], ["H", 0.6667, 0.1667, 0.3309], ["H", 0.8333, 0.5, 0.3309], ["H", 0.0, 0.8333, 0.3309], ["H", 1.0, 0.3333, 0.3309], ["Ga", 0.0041, 0.5036, 0.9972], ["Ga", 0.165, 0.8342, 0.9994], ["Ga", 0.9989, 0.9971, 0.0002], ["Ga", 0.1695, 0.3304, 0.0075], ["Ga", 0.3345, 0.6674, 0.9973], ["Ga", 0.3378, 0.1679, 0.002], ["Ga", 0.5031, 0.4946, 0.9983], ["Ga", 0.6631, 0.8314, 0.9979], ["Ga", 0.4993, 0.9977, 0.0011], ["Ga", 0.6733, 0.3325, 0.9977], ["Ga", 0.8342, 0.6668, 0.9979], ["Ga", 0.8325, 0.1639, 0.0082], ["N", 0.1692, 0.6669, 0.0124], ["N", 0.333, 0.9989, 0.0139], ["N", 0.1657, 0.1631, 0.0148], ["N", 0.3359, 0.4995, 0.0123], ["N", 0.499, 0.8293, 0.0132], ["N", 0.5079, 0.3343, 0.0135], ["N", 0.6659, 0.6658, 0.0119], ["N", 0.8304, 0.9958, 0.0136], ["N", 0.6674, 0.1662, 0.0142], ["N", 0.8372, 0.5001, 0.0119], ["N", 0.9986, 0.8322, 0.0136], ["N", 0.0015, 0.3336, 0.0127], ["Ga", 0.1675, 0.6673, 0.0527], ["Ga", 0.3326, 0.9989, 0.0538], ["Ga", 0.1665, 0.1641, 0.055], ["Ga", 0.3369, 0.5033, 0.0538], ["Ga", 0.5, 0.8323, 0.0532], ["Ga", 0.502, 0.3345, 0.0534], ["Ga", 0.6674, 0.6667, 0.0526], ["Ga", 0.8324, 0.9966, 0.0545], ["Ga", 0.6642, 0.1671, 0.0547], ["Ga", 0.8336, 0.5004, 0.0525], ["Ga", 0.9997, 0.832, 0.0534], ["Ga", 0.0005, 0.3359, 0.0551], ["N", 0.0, 0.5, 0.0669], ["N", 0.1667, 0.8333, 0.0669], ["N", 0.0, 0.0, 0.0669], ["N", 0.1667, 0.3333, 0.0669], ["N", 0.3333, 0.6667, 0.0669], ["N", 0.3333, 0.1667, 0.0669], ["N", 0.5, 0.5, 0.0669], ["N", 0.6667, 0.8333, 0.0669], ["N", 0.5, 0.0, 0.0669], ["N", 0.6667, 0.3333, 0.0669], ["N", 0.8333, 0.6667, 0.0669], ["N", 0.8333, 0.1667, 0.0669], ["Ga", 0.0, 0.5, 0.1074], ["Ga", 0.1667, 0.8333, 0.1074], ["Ga", 0.0, 0.0, 0.1074], ["Ga", 0.1667, 0.3333, 0.1074], ["Ga", 0.3333, 0.6667, 0.1074], ["Ga", 0.3333, 0.1667, 0.1074], ["Ga", 0.5, 0.5, 0.1074], ["Ga", 0.6667, 0.8333, 0.1074], ["Ga", 0.5, 0.0, 0.1074], ["Ga", 0.6667, 0.3333, 0.1074], ["Ga", 0.8333, 0.6667, 0.1074], ["Ga", 0.8333, 0.1667, 0.1074], ["N", 0.1667, 0.6667, 0.1206], ["N", 0.3333, 1.0, 0.1206], ["N", 0.1667, 0.1667, 0.1206], ["N", 0.3333, 0.5, 0.1206], ["N", 0.5, 0.8333, 0.1206], ["N", 0.5, 0.3333, 0.1206], ["N", 0.6667, 0.6667, 0.1206], ["N", 0.8333, 1.0, 0.1206], ["N", 0.6667, 0.1667, 0.1206], ["N", 0.8333, 0.5, 0.1206], ["N", 0.0, 0.8333, 0.1206], ["N", 1.0, 0.3333, 0.1206], ["Ga", 0.1667, 0.6667, 0.161], ["Ga", 0.3333, 1.0, 0.161], ["Ga", 0.1667, 0.1667, 0.161], ["Ga", 0.3333, 0.5, 0.161], ["Ga", 0.5, 0.8333, 0.161], ["Ga", 0.5, 0.3333, 0.161], ["Ga", 0.6667, 0.6667, 0.161], ["Ga", 0.8333, 1.0, 0.161], ["Ga", 0.6667, 0.1667, 0.161], ["Ga", 0.8333, 0.5, 0.161], ["Ga", 0.0, 0.8333, 0.161], ["Ga", 1.0, 0.3333, 0.161], ["N", 0.0, 0.5, 0.1743], ["N", 0.1667, 0.8333, 0.1743], ["N", 0.0, 0.0, 0.1743], ["N", 0.1667, 0.3333, 0.1743], ["N", 0.3333, 0.6667, 0.1743], ["N", 0.3333, 0.1667, 0.1743], ["N", 0.5, 0.5, 0.1743], ["N", 0.6667, 0.8333, 0.1743], ["N", 0.5, 0.0, 0.1743], ["N", 0.6667, 0.3333, 0.1743], ["N", 0.8333, 0.6667, 0.1743], ["N", 0.8333, 0.1667, 0.1743], ["Ga", 0.0, 0.5, 0.2147], ["Ga", 0.1667, 0.8333, 0.2147], ["Ga", 0.0, 0.0, 0.2147], ["Ga", 0.1667, 0.3333, 0.2147], ["Ga", 0.3333, 0.6667, 0.2147], ["Ga", 0.3333, 0.1667, 0.2147], ["Ga", 0.5, 0.5, 0.2147], ["Ga", 0.6667, 0.8333, 0.2147], ["Ga", 0.5, 0.0, 0.2147], ["Ga", 0.6667, 0.3333, 0.2147], ["Ga", 0.8333, 0.6667, 0.2147], ["Ga", 0.8333, 0.1667, 0.2147], ["N", 0.1667, 0.6667, 0.2279], ["N", 0.3333, 1.0, 0.2279], ["N", 0.1667, 0.1667, 0.2279], ["N", 0.3333, 0.5, 0.2279], ["N", 0.5, 0.8333, 0.2279], ["N", 0.5, 0.3333, 0.2279], ["N", 0.6667, 0.6667, 0.2279], ["N", 0.8333, 1.0, 0.2279], ["N", 0.6667, 0.1667, 0.2279], ["N", 0.8333, 0.5, 0.2279], ["N", 0.0, 0.8333, 0.2279], ["N", 1.0, 0.3333, 0.2279], ["H", 0.3333, 1.0, 0.249], ["H", 0.1667, 0.1667, 0.249], ["H", 0.3333, 0.5, 0.249], ["H", 0.5, 0.8333, 0.249], ["H", 0.6667, 0.6667, 0.249], ["H", 0.6667, 0.1667, 0.249], ["H", 0.8333, 0.5, 0.249], ["H", 0.0, 0.8333, 0.249], ["H", 1.0, 0.3333, 0.249], ["O", 0.3001, 0.8108, 0.6632], ["O", 0.174, 0.2632, 0.9165], ["Ho", 0.078, 0.6256, 0.7655], ["Ho", 0.3773, 0.039, 0.6454], ["O", 0.8455, 0.1423, 0.737], ["Ho", 0.343, 0.7268, 0.8766], ["O", 0.8355, 0.0196, 0.912], ["Ho", 0.3567, 0.8764, 0.819], ["O", 0.9576, 0.9449, 0.7287], ["O", 0.9625, 0.0071, 0.796], ["Ho", 0.4346, 0.7309, 0.6429], ["Ho", 0.0755, 0.1959, 0.824], ["O", 0.2783, 0.6822, 0.7852], ["O", 0.8527, 0.212, 0.6166], ["O", 0.6798, 0.3086, 0.9606], ["O", 0.0258, 0.5022, 0.9599], ["O", 0.5034, 0.9777, 0.6195], ["O", 0.5103, 0.5622, 0.6172], ["O", 0.413, 0.0679, 0.7248], ["Ho", 0.0638, 0.8671, 0.8693], ["O", 0.1464, 0.3326, 0.7874], ["O", 0.5406, 0.3415, 0.8911], ["O", 0.1937, 0.6834, 0.9132], ["O", 0.5309, 0.0887, 0.8362], ["O", 0.5043, 0.4826, 0.9601], ["Ho", 0.7675, 0.9264, 0.7097], ["O", 0.4483, 0.7582, 0.8361], ["Ho", 0.312, 0.5457, 0.8167], ["Ho", 0.7184, 0.2431, 0.8186], ["Ho", 0.2773, 0.4493, 0.751], ["O", 0.0823, 0.0721, 0.8621], ["O", 0.3349, 0.1928, 0.9655], ["O", 0.8481, 0.6472, 0.619], ["Ho", 0.9847, 0.1738, 0.8873], ["O", 0.5858, 0.9238, 0.7296], ["O", 0.1518, 0.7903, 0.7347], ["O", 0.582, 0.1588, 0.666], ["Ho", 0.9404, 0.7488, 0.7128], ["Ho", 0.4906, 0.7758, 0.7652], ["O", 0.4697, 0.9713, 0.7782], ["O", 0.9289, 0.5897, 0.6829], ["Ho", 0.7239, 0.3872, 0.6785], ["Ho", 0.0291, 0.1194, 0.7561], ["O", 0.5774, 0.4718, 0.6696], ["Ho", 0.9322, 0.8003, 0.8004], ["Ca", 0.6828, 0.0461, 0.9357], ["O", 0.2361, 0.1377, 0.7562], ["O", 0.5008, 0.9366, 0.9024], ["Ho", 0.3402, 0.8806, 0.9366], ["Ho", 0.9737, 0.4631, 0.8638], ["Ho", 0.6261, 0.1361, 0.7432], ["Ho", 0.1716, 0.0798, 0.936], ["Ho", 0.321, 0.2069, 0.7143], ["Ho", 0.8413, 0.8473, 0.933], ["Ho", 0.5175, 0.3075, 0.9382], ["Ho", 0.3859, 0.3736, 0.6427], ["Ho", 0.049, 0.0547, 0.6534], ["O", 0.3376, 0.5282, 0.6643], ["Ho", 0.7517, 0.748, 0.6409], ["O", 0.1718, 0.2939, 0.6204], ["Ho", 0.7195, 0.0884, 0.6486], ["O", 0.6036, 0.7922, 0.6735], ["O", 0.3609, 0.563, 0.9019], ["O", 0.0353, 0.8749, 0.9136], ["Ho", 0.9765, 0.3128, 0.7104], ["O", 0.9929, 0.0138, 0.9634], ["O", 0.8464, 0.6799, 0.9604], ["O", 0.4564, 0.4143, 0.7307], ["O", 0.9184, 0.6006, 0.8903], ["O", 0.7722, 0.4164, 0.8442], ["O", 0.1528, 0.2756, 0.7195], ["Ca", 0.3574, 0.8284, 0.7082], ["O", 0.6648, 0.2942, 0.7783], ["O", 0.9933, 0.3671, 0.901], ["O", 0.2793, 0.9018, 0.8625], ["O", 0.8809, 0.0664, 0.6745], ["O", 0.9538, 0.8397, 0.6689], ["O", 0.1808, 0.8911, 0.6188], ["O", 0.463, 0.579, 0.7821], ["O", 0.6833, 0.6697, 0.9071], ["O", 0.4003, 0.2087, 0.6168], ["O", 0.3603, 0.0834, 0.918], ["O", 0.8785, 0.7405, 0.8432], ["Ho", 0.7293, 0.5591, 0.8723], ["O", 0.9195, 0.2443, 0.8436], ["Ho", 0.9948, 0.6559, 0.9337], ["Ho", 0.0459, 0.7072, 0.6456], ["O", 0.8741, 0.3087, 0.6715], ["O", 0.1611, 0.8423, 0.9616], ["O", 0.6517, 0.8492, 0.6192], ["O", 0.0813, 0.4731, 0.7405], ["O", 0.7075, 0.3517, 0.7226], ["Ho", 0.4663, 0.0906, 0.8786], ["Ca", 0.0439, 0.3773, 0.6402], ["Ca", 0.3429, 0.362, 0.883], ["O", 0.5092, 0.9944, 0.9641], ["O", 0.343, 0.6571, 0.9594], ["O", 0.0634, 0.5558, 0.6178], ["O", 0.7178, 0.688, 0.7189], ["O", 0.9362, 0.9496, 0.6173], ["O", 0.1473, 0.8454, 0.7984], ["Ho", 0.5162, 0.6469, 0.9351], ["O", 0.2692, 0.1562, 0.6694], ["Ho", 0.5101, 0.5861, 0.6987], ["O", 0.264, 0.3684, 0.8431], ["Ho", 0.1659, 0.4771, 0.9292], ["Ho", 0.278, 0.9741, 0.7614], ["Ho", 0.661, 0.4647, 0.7532], ["O", 0.1739, 0.5992, 0.8464], ["O", 0.3888, 0.6505, 0.7286], ["O", 0.6668, 0.8409, 0.9595], ["O", 0.8737, 0.6353, 0.767]]}, "structure_after_r2scan": {"lattice_angstrom": [[9.567, 5.524, 0.0], [-9.567, 5.524, 0.0], [0.0, 0.0, 48.385]], "sites_fractional": [["Ga", 0.0085, 0.5064, 0.5814], ["Ga", 0.1713, 0.846, 0.581], ["Ga", 0.9946, 0.9943, 0.5815], ["Ga", 0.1658, 0.323, 0.5835], ["Ga", 0.3312, 0.6654, 0.5716], ["Ga", 0.3407, 0.1707, 0.5811], ["Ga", 0.5066, 0.5132, 0.5816], ["Ga", 0.6695, 0.8391, 0.5822], ["Ga", 0.4997, 0.9982, 0.5817], ["Ga", 0.6666, 0.3347, 0.5739], ["Ga", 0.8383, 0.6696, 0.5827], ["Ga", 0.8374, 0.1725, 0.5804], ["N", 0.1689, 0.6755, 0.5661], ["N", 0.3404, 0.0059, 0.5665], ["N", 0.1674, 0.1615, 0.568], ["N", 0.33, 0.4953, 0.5673], ["N", 0.5013, 0.8331, 0.5665], ["N", 0.5038, 0.3441, 0.5665], ["N", 0.6742, 0.6746, 0.5676], ["N", 0.8328, 0.0043, 0.5669], ["N", 0.6657, 0.1663, 0.5668], ["N", 0.8378, 0.5015, 0.5677], ["N", 0.0003, 0.8325, 0.5666], ["N", 0.0082, 0.3387, 0.5677], ["Ga", 0.1649, 0.6684, 0.5257], ["Ga", 0.3341, 0.0007, 0.5267], ["Ga", 0.1661, 0.1652, 0.5274], ["Ga", 0.3323, 0.4962, 0.5262], ["Ga", 0.5029, 0.8356, 0.5258], ["Ga", 0.4987, 0.3345, 0.526], ["Ga", 0.6685, 0.6684, 0.5274], ["Ga", 0.8336, 0.0003, 0.527], ["Ga", 0.6665, 0.165, 0.5261], ["Ga", 0.8355, 0.5024, 0.5264], ["Ga", 0.9997, 0.8335, 0.5269], ["Ga", 0.0019, 0.3341, 0.5273], ["N", 0.0, 0.5, 0.513], ["N", 0.1667, 0.8333, 0.513], ["N", 0.0, 0.0, 0.513], ["N", 0.1667, 0.3333, 0.513], ["N", 0.3333, 0.6667, 0.513], ["N", 0.3333, 0.1667, 0.513], ["N", 0.5, 0.5, 0.513], ["N", 0.6667, 0.8333, 0.513], ["N", 0.5, 0.0, 0.513], ["N", 0.6667, 0.3333, 0.513], ["N", 0.8333, 0.6667, 0.513], ["N", 0.8333, 0.1667, 0.513], ["Ga", 0.0, 0.5, 0.4725], ["Ga", 0.1667, 0.8333, 0.4725], ["Ga", 0.0, 0.0, 0.4725], ["Ga", 0.1667, 0.3333, 0.4725], ["Ga", 0.3333, 0.6667, 0.4725], ["Ga", 0.3333, 0.1667, 0.4725], ["Ga", 0.5, 0.5, 0.4725], ["Ga", 0.6667, 0.8333, 0.4725], ["Ga", 0.5, 0.0, 0.4725], ["Ga", 0.6667, 0.3333, 0.4725], ["Ga", 0.8333, 0.6667, 0.4725], ["Ga", 0.8333, 0.1667, 0.4725], ["N", 0.1667, 0.6667, 0.4593], ["N", 0.3333, 1.0, 0.4593], ["N", 0.1667, 0.1667, 0.4593], ["N", 0.3333, 0.5, 0.4593], ["N", 0.5, 0.8333, 0.4593], ["N", 0.5, 0.3333, 0.4593], ["N", 0.6667, 0.6667, 0.4593], ["N", 0.8333, 1.0, 0.4593], ["N", 0.6667, 0.1667, 0.4593], ["N", 0.8333, 0.5, 0.4593], ["N", 0.0, 0.8333, 0.4593], ["N", 1.0, 0.3333, 0.4593], ["Ga", 0.1667, 0.6667, 0.4189], ["Ga", 0.3333, 1.0, 0.4189], ["Ga", 0.1667, 0.1667, 0.4189], ["Ga", 0.3333, 0.5, 0.4189], ["Ga", 0.5, 0.8333, 0.4189], ["Ga", 0.5, 0.3333, 0.4189], ["Ga", 0.6667, 0.6667, 0.4189], ["Ga", 0.8333, 1.0, 0.4189], ["Ga", 0.6667, 0.1667, 0.4189], ["Ga", 0.8333, 0.5, 0.4189], ["Ga", 0.0, 0.8333, 0.4189], ["Ga", 1.0, 0.3333, 0.4189], ["N", 0.0, 0.5, 0.4056], ["N", 0.1667, 0.8333, 0.4056], ["N", 0.0, 0.0, 0.4056], ["N", 0.1667, 0.3333, 0.4056], ["N", 0.3333, 0.6667, 0.4056], ["N", 0.3333, 0.1667, 0.4056], ["N", 0.5, 0.5, 0.4056], ["N", 0.6667, 0.8333, 0.4056], ["N", 0.5, 0.0, 0.4056], ["N", 0.6667, 0.3333, 0.4056], ["N", 0.8333, 0.6667, 0.4056], ["N", 0.8333, 0.1667, 0.4056], ["Ga", 0.0, 0.5, 0.3652], ["Ga", 0.1667, 0.8333, 0.3652], ["Ga", 0.0, 0.0, 0.3652], ["Ga", 0.1667, 0.3333, 0.3652], ["Ga", 0.3333, 0.6667, 0.3652], ["Ga", 0.3333, 0.1667, 0.3652], ["Ga", 0.5, 0.5, 0.3652], ["Ga", 0.6667, 0.8333, 0.3652], ["Ga", 0.5, 0.0, 0.3652], ["Ga", 0.6667, 0.3333, 0.3652], ["Ga", 0.8333, 0.6667, 0.3652], ["Ga", 0.8333, 0.1667, 0.3652], ["N", 0.1667, 0.6667, 0.3519], ["N", 0.3333, 1.0, 0.3519], ["N", 0.1667, 0.1667, 0.3519], ["N", 0.3333, 0.5, 0.3519], ["N", 0.5, 0.8333, 0.3519], ["N", 0.5, 0.3333, 0.3519], ["N", 0.6667, 0.6667, 0.3519], ["N", 0.8333, 1.0, 0.3519], ["N", 0.6667, 0.1667, 0.3519], ["N", 0.8333, 0.5, 0.3519], ["N", 0.0, 0.8333, 0.3519], ["N", 1.0, 0.3333, 0.3519], ["H", 0.3333, 1.0, 0.3309], ["H", 0.1667, 0.1667, 0.3309], ["H", 0.3333, 0.5, 0.3309], ["H", 0.5, 0.8333, 0.3309], ["H", 0.6667, 0.6667, 0.3309], ["H", 0.6667, 0.1667, 0.3309], ["H", 0.8333, 0.5, 0.3309], ["H", 0.0, 0.8333, 0.3309], ["H", 1.0, 0.3333, 0.3309], ["Ga", 0.0012, 0.504, 0.9968], ["Ga", 0.1624, 0.8335, 0.9991], ["Ga", 0.9962, 0.996, 0.9998], ["Ga", 0.1682, 0.3299, 0.007], ["Ga", 0.3312, 0.6658, 0.997], ["Ga", 0.3336, 0.167, 0.0012], ["Ga", 0.5006, 0.4944, 0.9977], ["Ga", 0.6598, 0.8299, 0.9974], ["Ga", 0.4969, 0.9965, 0.0001], ["Ga", 0.6693, 0.3312, 0.9971], ["Ga", 0.8319, 0.6672, 0.9976], ["Ga", 0.8313, 0.1634, 0.0075], ["N", 0.1667, 0.6663, 0.0122], ["N", 0.3314, 0.9989, 0.0134], ["N", 0.1626, 0.162, 0.0147], ["N", 0.3345, 0.4991, 0.0123], ["N", 0.4965, 0.8287, 0.0129], ["N", 0.5042, 0.3333, 0.0131], ["N", 0.6634, 0.6652, 0.0118], ["N", 0.8277, 0.9946, 0.0134], ["N", 0.6655, 0.1653, 0.0136], ["N", 0.8339, 0.4992, 0.0116], ["N", 0.9967, 0.8318, 0.0135], ["N", 0.0002, 0.334, 0.0125], ["Ga", 0.1673, 0.6673, 0.0525], ["Ga", 0.3325, 0.999, 0.0534], ["Ga", 0.1662, 0.1641, 0.0547], ["Ga", 0.3367, 0.5031, 0.0535], ["Ga", 0.4997, 0.8323, 0.0529], ["Ga", 0.5015, 0.3343, 0.053], ["Ga", 0.6668, 0.6666, 0.0523], ["Ga", 0.8321, 0.9964, 0.0541], ["Ga", 0.6637, 0.1669, 0.0541], ["Ga", 0.8331, 0.5004, 0.0522], ["Ga", 0.9995, 0.832, 0.0532], ["Ga", 0.0003, 0.3359, 0.0547], ["N", 0.0, 0.5, 0.0669], ["N", 0.1667, 0.8333, 0.0669], ["N", 0.0, 0.0, 0.0669], ["N", 0.1667, 0.3333, 0.0669], ["N", 0.3333, 0.6667, 0.0669], ["N", 0.3333, 0.1667, 0.0669], ["N", 0.5, 0.5, 0.0669], ["N", 0.6667, 0.8333, 0.0669], ["N", 0.5, 0.0, 0.0669], ["N", 0.6667, 0.3333, 0.0669], ["N", 0.8333, 0.6667, 0.0669], ["N", 0.8333, 0.1667, 0.0669], ["Ga", 0.0, 0.5, 0.1074], ["Ga", 0.1667, 0.8333, 0.1074], ["Ga", 0.0, 0.0, 0.1074], ["Ga", 0.1667, 0.3333, 0.1074], ["Ga", 0.3333, 0.6667, 0.1074], ["Ga", 0.3333, 0.1667, 0.1074], ["Ga", 0.5, 0.5, 0.1074], ["Ga", 0.6667, 0.8333, 0.1074], ["Ga", 0.5, 0.0, 0.1074], ["Ga", 0.6667, 0.3333, 0.1074], ["Ga", 0.8333, 0.6667, 0.1074], ["Ga", 0.8333, 0.1667, 0.1074], ["N", 0.1667, 0.6667, 0.1206], ["N", 0.3333, 1.0, 0.1206], ["N", 0.1667, 0.1667, 0.1206], ["N", 0.3333, 0.5, 0.1206], ["N", 0.5, 0.8333, 0.1206], ["N", 0.5, 0.3333, 0.1206], ["N", 0.6667, 0.6667, 0.1206], ["N", 0.8333, 1.0, 0.1206], ["N", 0.6667, 0.1667, 0.1206], ["N", 0.8333, 0.5, 0.1206], ["N", 0.0, 0.8333, 0.1206], ["N", 1.0, 0.3333, 0.1206], ["Ga", 0.1667, 0.6667, 0.161], ["Ga", 0.3333, 1.0, 0.161], ["Ga", 0.1667, 0.1667, 0.161], ["Ga", 0.3333, 0.5, 0.161], ["Ga", 0.5, 0.8333, 0.161], ["Ga", 0.5, 0.3333, 0.161], ["Ga", 0.6667, 0.6667, 0.161], ["Ga", 0.8333, 1.0, 0.161], ["Ga", 0.6667, 0.1667, 0.161], ["Ga", 0.8333, 0.5, 0.161], ["Ga", 0.0, 0.8333, 0.161], ["Ga", 1.0, 0.3333, 0.161], ["N", 0.0, 0.5, 0.1743], ["N", 0.1667, 0.8333, 0.1743], ["N", 0.0, 0.0, 0.1743], ["N", 0.1667, 0.3333, 0.1743], ["N", 0.3333, 0.6667, 0.1743], ["N", 0.3333, 0.1667, 0.1743], ["N", 0.5, 0.5, 0.1743], ["N", 0.6667, 0.8333, 0.1743], ["N", 0.5, 0.0, 0.1743], ["N", 0.6667, 0.3333, 0.1743], ["N", 0.8333, 0.6667, 0.1743], ["N", 0.8333, 0.1667, 0.1743], ["Ga", 0.0, 0.5, 0.2147], ["Ga", 0.1667, 0.8333, 0.2147], ["Ga", 0.0, 0.0, 0.2147], ["Ga", 0.1667, 0.3333, 0.2147], ["Ga", 0.3333, 0.6667, 0.2147], ["Ga", 0.3333, 0.1667, 0.2147], ["Ga", 0.5, 0.5, 0.2147], ["Ga", 0.6667, 0.8333, 0.2147], ["Ga", 0.5, 0.0, 0.2147], ["Ga", 0.6667, 0.3333, 0.2147], ["Ga", 0.8333, 0.6667, 0.2147], ["Ga", 0.8333, 0.1667, 0.2147], ["N", 0.1667, 0.6667, 0.2279], ["N", 0.3333, 1.0, 0.2279], ["N", 0.1667, 0.1667, 0.2279], ["N", 0.3333, 0.5, 0.2279], ["N", 0.5, 0.8333, 0.2279], ["N", 0.5, 0.3333, 0.2279], ["N", 0.6667, 0.6667, 0.2279], ["N", 0.8333, 1.0, 0.2279], ["N", 0.6667, 0.1667, 0.2279], ["N", 0.8333, 0.5, 0.2279], ["N", 0.0, 0.8333, 0.2279], ["N", 1.0, 0.3333, 0.2279], ["H", 0.3333, 1.0, 0.249], ["H", 0.1667, 0.1667, 0.249], ["H", 0.3333, 0.5, 0.249], ["H", 0.5, 0.8333, 0.249], ["H", 0.6667, 0.6667, 0.249], ["H", 0.6667, 0.1667, 0.249], ["H", 0.8333, 0.5, 0.249], ["H", 0.0, 0.8333, 0.249], ["H", 1.0, 0.3333, 0.249], ["O", 0.2899, 0.7979, 0.6618], ["O", 0.1666, 0.2621, 0.915], ["Ho", 0.0693, 0.6342, 0.7643], ["Ho", 0.3679, 0.0288, 0.6453], ["O", 0.8385, 0.1331, 0.7361], ["Ho", 0.3255, 0.7287, 0.876], ["O", 0.8337, 0.0251, 0.9126], ["Ho", 0.3336, 0.8757, 0.8183], ["O", 0.9395, 0.9311, 0.7293], ["O", 0.9523, 0.0033, 0.7944], ["Ho", 0.4278, 0.719, 0.6431], ["Ho", 0.0495, 0.1862, 0.8233], ["O", 0.2556, 0.6846, 0.7869], ["O", 0.8405, 0.2047, 0.617], ["O", 0.6638, 0.3043, 0.9599], ["O", 0.0157, 0.5017, 0.9594], ["O", 0.5012, 0.9773, 0.619], ["O", 0.4975, 0.547, 0.6182], ["O", 0.4223, 0.0798, 0.7247], ["Ho", 0.043, 0.8594, 0.8692], ["O", 0.1326, 0.3204, 0.7875], ["O", 0.5231, 0.3413, 0.8914], ["O", 0.1815, 0.6841, 0.9134], ["O", 0.5099, 0.0817, 0.8364], ["O", 0.4959, 0.4813, 0.9595], ["Ho", 0.7537, 0.9208, 0.71], ["O", 0.4202, 0.7534, 0.8355], ["Ho", 0.2769, 0.5391, 0.8174], ["Ho", 0.7039, 0.2325, 0.8214], ["Ho", 0.2716, 0.4355, 0.7523], ["O", 0.0554, 0.058, 0.8607], ["O", 0.3196, 0.1915, 0.965], ["O", 0.8459, 0.6635, 0.6205], ["Ho", 0.9797, 0.1756, 0.8866], ["O", 0.5756, 0.9114, 0.7324], ["O", 0.1487, 0.7915, 0.7323], ["O", 0.5732, 0.1465, 0.6657], ["Ho", 0.9415, 0.7536, 0.7091], ["Ho", 0.4616, 0.7644, 0.7671], ["O", 0.4498, 0.9668, 0.7777], ["O", 0.9094, 0.5765, 0.6807], ["Ho", 0.7122, 0.3661, 0.6803], ["Ho", 0.0236, 0.1134, 0.7542], ["O", 0.5217, 0.403, 0.6794], ["Ho", 0.9206, 0.7979, 0.7996], ["Ca", 0.671, 0.0472, 0.9331], ["O", 0.2351, 0.145, 0.7519], ["O", 0.4842, 0.9378, 0.9007], ["Ho", 0.3293, 0.8823, 0.9359], ["Ho", 0.9551, 0.4578, 0.8647], ["Ho", 0.619, 0.1205, 0.7454], ["Ho", 0.1593, 0.0794, 0.9348], ["Ho", 0.3475, 0.2247, 0.7117], ["Ho", 0.8316, 0.8477, 0.9327], ["Ho", 0.5014, 0.3034, 0.9377], ["Ho", 0.3786, 0.3633, 0.644], ["Ho", 0.0561, 0.065, 0.6538], ["O", 0.3403, 0.5227, 0.6651], ["Ho", 0.7781, 0.7877, 0.6449], ["O", 0.1641, 0.2891, 0.6218], ["Ho", 0.7037, 0.0711, 0.6478], ["O", 0.5704, 0.7945, 0.6757], ["O", 0.351, 0.57, 0.9016], ["O", 0.0242, 0.872, 0.9136], ["Ho", 0.9664, 0.3204, 0.7141], ["O", 0.9861, 0.012, 0.9631], ["O", 0.8391, 0.6821, 0.9603], ["O", 0.4675, 0.4236, 0.7349], ["O", 0.9037, 0.5968, 0.8907], ["O", 0.7494, 0.403, 0.8468], ["O", 0.1418, 0.2793, 0.7181], ["Ca", 0.3615, 0.8172, 0.7064], ["O", 0.6629, 0.2808, 0.78], ["O", 0.9847, 0.3658, 0.9008], ["O", 0.2591, 0.9013, 0.8623], ["O", 0.8469, 0.0055, 0.669], ["O", 0.991, 0.8535, 0.668], ["O", 0.1818, 0.8828, 0.6178], ["O", 0.4307, 0.5735, 0.7851], ["O", 0.6753, 0.6724, 0.9068], ["O", 0.393, 0.2015, 0.6171], ["O", 0.3476, 0.0802, 0.9186], ["O", 0.8647, 0.7294, 0.8421], ["Ho", 0.7158, 0.5545, 0.8726], ["O", 0.8972, 0.2377, 0.8433], ["Ho", 0.985, 0.6569, 0.9334], ["Ho", 0.0453, 0.7043, 0.6453], ["O", 0.863, 0.2829, 0.6736], ["O", 0.1524, 0.8381, 0.9615], ["O", 0.6501, 0.8446, 0.62], ["O", 0.0783, 0.4751, 0.7438], ["O", 0.719, 0.3391, 0.724], ["Ho", 0.4436, 0.088, 0.878], ["Ca", 0.0272, 0.3673, 0.6411], ["Ca", 0.333, 0.3726, 0.8821], ["O", 0.5004, 0.99, 0.9631], ["O", 0.3336, 0.6508, 0.9592], ["O", 0.0529, 0.5469, 0.6179], ["O", 0.7233, 0.703, 0.7056], ["O", 0.9473, 0.959, 0.6178], ["O", 0.1337, 0.8499, 0.7953], ["Ho", 0.507, 0.6451, 0.9346], ["O", 0.2668, 0.1468, 0.6693], ["Ho", 0.4984, 0.5786, 0.6997], ["O", 0.2221, 0.3615, 0.8451], ["Ho", 0.1571, 0.482, 0.9284], ["Ho", 0.2691, 0.977, 0.7583], ["Ho", 0.6632, 0.4418, 0.755], ["O", 0.1495, 0.5998, 0.8473], ["O", 0.3786, 0.6382, 0.7299], ["O", 0.6571, 0.8363, 0.959], ["O", 0.8592, 0.6295, 0.7667]]}, "definitions": "The barrier for holes is the channel's valence edge less the insulator's, and that for electrons is the insulator's conduction edge less the channel's. By our own rule, the glass's valence edge passes over one filled level for every 20 anions, which in oxides usually puts it 0.2 to 0.7 eV under the highest, and with nitrogen can put it further. Its conduction edge passes over up to as many empty levels that are spread over fewer than ten atoms.", "run_times": ["r²SCAN and HSE06 on the channel's crystal in our DFT code (4 atoms): 11 s on 16 vCPUs (Intel Xeon).", "melt, quench and vibrations of the glass with PET-MAD, 6 runs (98 atoms): 780 to 1,859 s each on 4 vCPUs (AMD EPYC, Intel Xeon).", "r²SCAN relaxation of the glass in our DFT code, 6 runs (98 atoms): 123 to 684 s each on 16 vCPUs (AMD EPYC).", "levels of the glass in our DFT code, once with HSE06 and twice with dielectric-dependent PBE0, 6 runs (98 atoms): 219 to 588 s each on 16 vCPUs (AMD EPYC, Intel Xeon).", "melt and quench of the insulator on the channel with PET-MAD, 10 runs (280 atoms): 613 to 1,698 s each on 16 vCPUs (AMD EPYC, Intel Xeon).", "r²SCAN relaxation of the stack in our DFT code, 10 runs (370 atoms): 505 to 1,003 s each on 16 vCPUs (AMD EPYC, Intel Xeon)."]}